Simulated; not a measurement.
{"formula": "ZrGeTe3", "space_group": "Pnma", "property": "refractive index and optical absorption", "method": {"name": "r²SCAN+rVV10 by independent particles, moved to HSE06's gap, without excitons, local fields, phonons or spin–orbit coupling", "program": "dft", "known_error": "In our tests on 54 crystals with direct gaps over 1.2 eV, it missed the refractive index measured below the gap by 3% on average, while Abbe numbers were about a quarter too high, and absorption near the edge was often only half the measured."}, "notes": ["The remaining notes are on the crystal's structure and ground state.", "The ground state's band edges weren't searched for again with spin–orbit coupling, so its gap with that may be too wide. The ground state's two gaps alone don't show whether spin–orbit coupling has inverted the bands.", "With spin–orbit coupling a gap in r²SCAN+rVV10 is usually too narrow, unless the bands are inverted, so it needn't be nearer the real one than the gap without."], "caution": "Some of these results are doubtful; see the notes after them.", "values": {"refractive_index_at_long_wavelengths": 3.99, "electronic_permittivity": 15.9, "refractive_index_at_589_nm": 3.97, "refractive_index_at_589_nm_by_polarisation": {"along a": 4.39, "along b": 3.23, "along c": 4.29}, "birefringence_at_long_wavelengths": 0.688, "birefringence_at_589_nm": 1.153, "abbe_number": null, "onset_of_direct_absorption_at_1_per_μm_eV": 0.44, "onset_above_band_gap_eV": 0.03, "onset_of_direct_absorption_at_10_per_μm_eV": 1.05, "direct_absorption_at_589_nm_per_μm": 32, "efficiency_of_an_ideal_solar_cell_0.5_μm_thick_by_direct_absorption_percent": 9.8}, "structure": {"cell": {"a": 10.487, "b": 4.021, "c": 15.074}, "sites": [["Zr", "4c", 0.1566, 0.25, 0.0412], ["Ge", "4c", 0.0692, 0.25, 0.6393], ["Te", "4c", 0.0077, 0.25, 0.8802], ["Te", "4c", 0.1697, 0.25, 0.4696], ["Te", "4c", 0.2842, 0.25, 0.2113]], "relaxed_in": "r²SCAN+rVV10", "starting_structure": "a calculated one from the Alexandria database"}, "ground_state": {"method": "r²SCAN+rVV10", "program": "dft", "energy_above_hull_meV_per_atom": 57, "magnetic_order": "none"}, "notes_on_the_results": {"notes": ["Every transition is moved up by 0.24 eV, which makes the least direct gap 0.41 eV, as in HSE06. That is also its band gap.", "The transition across r²SCAN+rVV10's least direct gap, at Γ, is forbidden or nearly so: its Kane energy 2|p|²/m is under 0.01 eV. The first transition at that point whose mean Kane energy is 1 eV or more lies 0.63 eV higher.", "Some polarisation reaches 1 per μm at 0.43 eV, and at 0.56 eV all of them do, a spread of 0.14 eV. By axis, it is first reached at 0.43 eV along a, 0.56 eV along b and 0.43 eV along c.", "Up to 7 eV, the mean ε₂, smoothed by 0.1 eV, has peaks of 7.3 at 1.1 eV, 9.2 at 1.5 eV, 13 at 2.3 eV and 15 at 4.6 eV.", "Light of 589 nm lies above the direct gap, so the index there is the real part of a complex one, which we haven't tested and which can change fast with the wavelength. The mean index doesn't rise from 656 nm to 486, where it is 3.84 and 3.20, so it has no Abbe number.", "Sunlight (AM1.5G) offers 66.9 mA/cm² above the band gap of 0.41 eV, of which a film 500 nm thick on a mirror, with no reflection at its front, absorbs 65.9. With only the radiative loss of a perfect absorber with that gap, a film's efficiency would be 9.8%. That is as uncertain as the absorption near the edge.", "The shift exceeds the gap that it corrects, so the strength of the absorption near the edge is uncertain. Local fields would lower the index and the absorption most for light polarised perpendicular to its chains. If p, d or f levels of Te form a band edge, spin–orbit coupling mixes them, which can brighten a weak or forbidden transition, though not one that parity forbids, and can shrink the spread between polarisations.", "Spin–orbit coupling, which is left out, narrows the least direct gap by 0.15 eV, and may move the onsets by as much. A solar cell's efficiency could be far from this one.", "Spin–orbit coupling may invert these bands, which would make this spectrum's edge false.", "The onsets share the error of HSE06's gap. In our tests on 27 semiconductors to which it gave under 1 eV, HSE06 missed the measured gap by 0.2 eV on average.", "The remaining notes are on the crystal's structure and ground state.", "In r²SCAN+rVV10, a gap as narrow as this crystal's is often half the real one, or less."]}, "run_times": {"this_property": ["HSE06 single point with band energies, 2 runs (20 atoms, 24 k-points): 54 s (bands at 6 k-points) and 2.2 min (bands at 4 k-points) on 32 vCPUs.", "r²SCAN+rVV10 single point with independent-particle optics (20 atoms, 60 k-points, 30-point k-mesh for the optics, 278 bands, k·p interpolation between the k-points): 54 s on 16 vCPUs (AMD EPYC).", "r²SCAN+rVV10 single point with independent-particle optics (20 atoms, 60 k-points, 1 k-point for the optics, 47 empty bands): 27 s on 16 vCPUs (AMD EPYC).", "Together these used 2.0 vCPU-hours."]}}